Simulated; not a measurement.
{"formula": "Ca3ZnAl3Si2", "space_group": "P-62m", "property": "electric field gradients and quadrupole couplings", "method": {"name": "r²SCAN", "program": "dft", "known_error": "In our tests on 74 crystals, 83 quadrupole couplings of various elements lay typically 10% from the measured ones, and within 25% four times in five, though small ones can be far off."}, "notes": ["The gradients are for atoms at rest. Vzz is the tensor's principal value of largest size. A coupling is the size of eQVzz/h, for the isotope's tabulated quadrupole moment Q (Stone, IAEA, INDC(NDS)-0833, 2021)."], "caution": "Some of these results are doubtful; see the notes after them.", "structure": {"cell": {"a": 6.954, "c": 4.38}, "sites": [["Ca", "3f", 0.4193, 0, 0], ["Zn", "1a", 0, 0, 0], ["Al", "3g", 0.7565, 0, 0.5], ["Si", "2d", "1/3", "2/3", 0.5]], "relaxed_in": "r²SCAN", "starting_structure": "a calculated one from the Alexandria database"}, "values": {"sites": {"Ca": {"Vzz_1e21_V_per_m2": 1.26, "asymmetry": 0.31, "isotope": "43Ca", "quadrupole_coupling_size_MHz": 1.24, "highest_NQR_line_MHz": 0.263}, "Zn": {"Vzz_1e21_V_per_m2": 0.11, "asymmetry": 0.0, "isotope": "67Zn", "quadrupole_coupling_size_MHz": 0.322, "highest_NQR_line_MHz": 0.096}, "Al": {"Vzz_1e21_V_per_m2": 0.31, "asymmetry": 0.49, "Vzz_axis": "at right angles to c", "isotope": "27Al", "quadrupole_coupling_size_MHz": 1.09, "highest_NQR_line_MHz": 0.312}, "Si": {"Vzz_1e21_V_per_m2": -4.63, "asymmetry": 0.0}}}, "ground_state": {"method": "r²SCAN", "program": "dft", "energy_above_hull_meV_per_atom": 16, "magnetic_order": "none"}, "notes_on_the_results": {"notes": ["By Löwdin's projections, Al's p orbital along the axis of Vzz holds 0.73 electrons, and the two across it 0.84 each on average. These counts move charge from anions to cations, so they compare only between sites with like neighbours, and to about 0.03 electron. In our tests an imbalance of under 0.2 electron followed the gradient poorly.", "At Ca, Zn and Si, a coarser mesh of k-points may change the gradient by up to a quarter, or by 0.04 × 10²¹ V/m² where it is small."]}, "run_times": {"this_property": ["r²SCAN single point with electric field gradients (9 atoms, 2,736 k-points): 11 s on 16 vCPUs (AMD EPYC).", "r²SCAN single point with electric field gradients (9 atoms, 1,215 k-points): 20 s on 4 vCPUs (AMD EPYC).", "r²SCAN single point (9 atoms, 539 k-points): 17 s on 4 vCPUs (AMD EPYC).", "Together these used 5.4 vCPU-minutes."]}}